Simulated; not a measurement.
{"formula": "HfTaMn2", "space_group": "P4/mmm", "property": "magnetic moments under pressure", "method": {"name": "r²SCAN, from cells of slightly less and more volume with the shape and atoms relaxed, at 0 K", "program": "dft", "known_error": "In our tests of r²SCAN on three strongly magnetic metals, the net moment's fall with pressure was within 12% of the measured one in two of them, but three times too small in YFe₂, and in 29 crystals whose d ln m/d ln V was 1 or more, another meta-GGA found no magnetic order in half, and typically differed by a factor of two in the rest."}, "notes": ["The values leave out spin–orbit coupling.", "The remaining notes are on the crystal's structure and ground state.", "r²SCAN can give a metal moments that are too large, or that the real one lacks, and can choose the wrong order."], "values": {"log_moment_slope_with_log_volume": 4.73, "hydrostatic_bulk_modulus_GPa": 201}, "structure": {"cell": {"a": 3.089, "c": 6.212}, "sites": [["Hf", "1a", 0, 0, 0], ["Ta", "1b", 0, 0, 0.5], ["Mn", "2h", 0.5, 0.5, 0.262]], "relaxed_in": "r²SCAN", "starting_structure": "a calculated one from the Alexandria database"}, "ground_state": {"method": "r²SCAN", "program": "dft", "energy_above_hull_meV_per_atom": 100, "magnetic_order": "ferromagnetic"}, "notes_on_the_results": {"notes": ["With 2% less and more volume (steps of 0.02 in ln V), and the shape and atoms relaxed, in the same magnetic order, the pressure changes by +4.19 and −3.84 GPa, which is a bulk modulus of 201 GPa. Each 1% of volume changes a by 0.32% and c by 0.36%.", "The integral of the spin density's size, which is 0.41 μB per atom, changes by −8.83% when squeezed and by +10.09% when stretched, so d ln m/d ln V is 4.73. The net moment changes by −0.021 and +0.022 μB per formula unit."]}, "run_times": {"this_property": ["r²SCAN relaxation in a fixed cell, 5 runs (4 atoms, 3,388 k-points, spin-polarised): from 10 s (1 step) to 36 s (3 steps) on 16 vCPUs, summing to 2.1 min."]}}